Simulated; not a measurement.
{"formula": "TiCo2B4", "space_group": "Immm", "property": "relaxed structure and formation energy", "method": {"name": "r²SCAN", "program": "dft", "known_error": "On alloys and other crystals with few anions or none in our tests, it missed measured formation enthalpies by 0.05 eV per atom and volumes by 1.5% on average. Its competing phases and elements may have used any of our builds. Put on one zero, their energies agreed within 0.13 meV per atom in nine of ten, but about one magnetic run in fifty ended in another state."}, "notes": ["A learned potential took the relaxation's first steps, and DFT finished it. No distortion of lower symmetry was looked for, except any that an order of spins or orbitals brings, so the crystal may be unstable against one.", "The hull is built from a list of measured and predicted phases of these elements, in the same method. Most of those were relaxed by a learned potential and then loosely by DFT, which in a few left the potential's cell as it was.", "In our tests the cohesive energies of 22 transition metals missed by 0.4 eV per atom on average, and a compound carries its elements' errors in proportion.", "The states at the Fermi level are averaged over about 0.1 eV.", "A label such as B1 counts that element's sites, in the structure's order.", "The formation energy is relative to ω-Ti (lower in r²SCAN than its usual form), ferromagnetic fcc Co (lower in r²SCAN than its usual form) and α-rhombohedral B.", "Our list of phases has no other structure of this formula, so none was compared.", "r²SCAN puts the magnetic metals Cr, Fe and Co too low in energy beside many of their compounds, so one that has been made can seem unstable, most of all where that element is among its competing phases. In our tests, the formation energies of CoSb, Co₂P, Zr₂Co, HfCo₂, FeGe, FeSi and Cr₃Si lay about 0.1 to 0.2 eV per atom above measured ones, but those of Pt's alloys with Cr or Fe (CrPt₃, FePt, FePt₃ and Fe₃Pt) lay about as far below."], "structure": {"cell": {"a": 2.987, "b": 3.069, "c": 12.247}, "sites": [["Ti", "2a", 0, 0, 0], ["Co", "4j", 0.5, 0, 0.1857], ["B", "4i", 0, 0, 0.4267], ["B", "4j", 0.5, 0, 0.3497]], "relaxed_in": "r²SCAN", "before_relaxation": {"source": "a calculated one from the Alexandria database", "space_group": "Immm", "cell": {"a": 2.998, "b": 3.089, "c": 12.336}, "sites": [["Ti", "2a", 0, 0, 0], ["Co", "4j", 0.5, 0, 0.1853], ["B", "4i", 0, 0, 0.4271], ["B", "4j", 0.5, 0, 0.3505]]}}, "values": {"formation_energy_eV_per_atom": -0.581, "energy_above_hull_meV_per_atom": 60, "cohesive_energy_eV_per_atom": 6.14, "band_gap_eV": 0.0, "states_at_fermi_level_per_eV_per_atom": 0.35, "unenhanced_sommerfeld_coefficient_mJ_per_K2_per_mol_of_atoms": 0.83, "density_g_per_cm3": 6.18, "volume_Å3_per_atom": 8.02, "magnetic_order": "none", "dimensions_of_bonding": 3, "is_polar": false, "nearest_neighbours_Å": {"B–B": 1.77, "Co–B": 2.01, "Ti–B": 2.32}, "neighbours": {"Ti": "12 B (8 at 2.32 and 4 at 2.40 Å), 4 Co at 2.72 Å and 4 Ti (2 at 2.99 and 2 at 3.07 Å)", "Co": "7 B (1 at 2.01, 2 at 2.06 and 4 at 2.18 Å), 4 Co at 2.66 Å and 2 Ti at 2.72 Å", "B1": "3 B (2 at 1.77 and 1 at 1.80 Å), 2 Co at 2.06 Å and 4 Ti at 2.32 Å", "B2": "2 B at 1.77 Å (115° apart), 5 Co (1 at 2.01 and 4 at 2.18 Å) and 2 Ti at 2.40 Å"}, "lowest_mixture_of_other_formulas": [{"formula": "CoB", "space_group": "Pnma", "share_of_atoms": 0.571, "formation_energy_eV_per_atom": -0.287, "structure_is_from": "the Materials Project"}, {"formula": "TiB2", "space_group": "P6/mmm", "share_of_atoms": 0.429, "formation_energy_eV_per_atom": -1.115, "structure_is_from": "the Materials Project"}], "energy_above_that_mixture_meV_per_atom": 60}, "notes_on_the_results": {"notes": ["The relaxed crystal is itself among the listed phases, one from Alexandria.", "No lower state came from starting with parallel or opposed spins."]}, "run_times": {"relaxation_and_ground_state": ["The learned potential PET-OMat, first guess at the structure, which DFT may not use (7 atoms): 8 s on 4 vCPUs (AMD EPYC).", "r²SCAN single point, 6 runs: from 4 s (7 atoms, 576 k-points, light settings) to 17 s (14 atoms, 256 k-points, spin-polarised, light settings) on 4 vCPUs, summing to 49 s.", "r²SCAN single point, 4 runs (spin-polarised, light settings): from 4 s (7 atoms, 512 k-points) to 14 s (14 atoms, 288 k-points) on 16 vCPUs, summing to 35 s.", "r²SCAN single point, 2 runs (7 atoms): 3 s (1,600 k-points) and 3 s (512 k-points, spin-polarised, light settings) on one H100 GPU.", "r²SCAN relaxation (7 atoms, 675 k-points, 5 steps): 4 s on one H100 GPU.", "r²SCAN single point with band energies (7 atoms, 800 k-points, bands at 623 k-points): 12 s on 4 vCPUs (Intel Xeon 6975P-C).", "Together these used 14 vCPU-minutes and 9 s of an H100."]}}